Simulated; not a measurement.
{"material": "amorphous SiO₂", "defect": "Cd in place of Si", "method": "These results are calculated by density functional theory, in the hybrid HSE06 unless a key names another functional. The film is modelled by 6 periodic cells, with no surface, which were chosen from 12 for a low energy, a wide gap and few dangling bonds. First the learned potential PET-MAD-S 1.6 quenched them from the melt at about 80 K/ps, with springs to keep hot anions from pairing. r²SCAN then aged each by keeping whichever of over 100 local disturbances lowered it, and r²SCAN+rVV10 relaxed it to zero stress. Plain r²SCAN then relaxed its atoms once more. Each site is a random Si atom of a cell. The film only relaxes about the defect, and isn't melted or annealed with it, so an impurity that was there during growth may be bonded otherwise. Our plane-wave PAW DFT code relaxed each charge at fixed volume and spin, first in r²SCAN (500 eV) from distorted starts and from the neighbouring charges' structures, and then in HSE06 (450 eV) from the best of those, at the k-point (¼, ¼, ¼), with Γ too for the band edges. Spin–orbit coupling and zero-point motion are left out. Charged cells have Kumagai and Oba's correction, and vertical levels that of Gake et al., both in our own code, with the film's dielectric constants from perturbation theory in r²SCAN, at Γ in one to three of its cells.", "known_error": "In our tests, mostly on vacancies, H and main-group guests in oxides and nitrides, a site's thermodynamic level in HSE06 moved by 0.05 eV in VASP at the same structures (root mean square), by 0.2 in a cell four times as large, and by 0.2 with 60% more starts, which moved a mean of six sites by 0.1. Most hardly moved, and a few by 1 eV or more. Those starts moved HSE06's vertical levels by 0.4 eV, and formation energies in both HSE06 and r²SCAN by 0.2, apart from two sites in Si₃N₄. Where we compared them, HSE06's gaps of such cells lay from about 1.5 eV under measured ones (SiO₂ and AlN) to about 1 over (Nb₂O₅), so whether a level near an edge is in a real film's gap isn't settled.", "check_against_measurements": "In HSE06, eleven vertical levels in amorphous oxides were 0.9 eV from measured absorption, photoemission and detrapping energies (root mean square), which misses our bar of 0.6, though an absorption also has the attraction that these leave out. The error in a change was 1.2 eV, against 2.1 for predicting none. HSE06's thermodynamic levels in two silicate glasses failed against redox potentials in melts: under 80% of pairs were in order, and changes were worse than predicting none. A melt compensates each charge and these cells don't, and the errors follow the defect's charge, by about 1 eV for each unit.", "warnings": ["Some of these results are doubtful; see the notes after them."], "definitions": "A level is the Fermi level at which two relaxed charges are equal in energy, whatever barrier lies between them. A vertical level keeps the atoms of its first charge, and has no attraction between electron and hole. Each method's edges are its own highest filled and lowest empty levels of the same cell with nothing added. They can be tail states, and they and the film's own traps can lie on the miscoordinated atoms that a fast quench leaves. U is the level at which a charge gains an electron less that at which it loses one. It is given only at sites where every carrier is on or beside the defect, and the spin on the Cd changes in both steps with no bond between anions made or broken, so its mean needn't be the difference of the mean levels. A carrier counts as spread if under about half of it lies in a sphere of 15 atoms' volume. So small a cell can't hold a shallow, hydrogen-like state. A state with no unpaired electron is spin-restricted. Each method has its own state of each charge, which is the lowest that it found, except that one with a spread carrier has to be 0.7 eV lower to count, and one with a carrier trapped elsewhere 0.5 eV. Charges that weren't tried can be lower, as the film itself can trap further carriers. A bond is any contact within 0.45 Å of the covalent radii's sum that no third atom bridges at over 80°. Formation energies have the Fermi level at the method's own valence edge, and exchange atoms with hcp Cd and Si. They leave out what the glass itself gained, where undoing the defect shows a gain. If the Cd held all the change, its formal valence would be the charge plus 4. An atom's spin or share is that in its Voronoi cell.", "charges_tried": ["0", "−1", "−2"], "site": "6 of 6", "place_angstrom": [3.64, 1.73, 3.36], "bonds_of_the_Si_that_was_there_in_r2scan": "O at 1.59, O at 1.60, O at 1.60, O at 1.62 Å", "the_host_cells_atoms_by_number_of_bonds_in_r2scan": {"O": {"2": 72}, "Si": {"4": 36}}, "structure_before_relaxing_made_from_the_r2scan_host": {"lattice_angstrom": [[11.895, -0.315, -0.535], [-0.315, 11.763, -0.245], [-0.535, -0.245, 11.568]], "positions_angstrom": {"O1": [7.01, 2.31, 7.44], "O2": [3.79, 7.68, 5.48], "O3": [6.27, 6.72, 5.61], "O4": [5.13, 6.77, 0.76], "O5": [3.93, 9.84, 2.13], "O6": [6.2, 2.15, 0.77], "O7": [4.77, 0.91, 2.58], "O8": [8.99, 0.63, 6.83], "O9": [10.83, 5.07, 5.82], "O10": [11.4, 1.51, 8.77], "O11": [4.18, 3.23, 3.4], "O12": [0.66, 2.2, 5.0], "O13": [10.05, 10.08, 6.47], "O14": [0.04, 6.63, 8.41], "O15": [2.13, 10.5, 0.28], "O16": [8.41, 5.44, 6.81], "O17": [2.08, 1.24, 6.97], "O18": [3.14, 10.77, 6.29], "O19": [2.69, 3.73, 0.5], "O20": [10.22, 3.77, 8.01], "O21": [8.09, 3.7, -0.16], "O22": [11.34, 9.87, 0.41], "O23": [8.19, 1.07, -0.55], "O24": [7.39, 6.51, 1.95], "O25": [7.14, 1.1, 5.07], "O26": [2.71, 5.65, 10.67], "O27": [1.07, 5.8, 0.58], "O28": [11.13, 7.71, 5.82], "O29": [10.66, 0.18, 4.89], "O30": [2.34, 1.82, 2.39], "O31": [4.39, 5.68, 4.0], "O32": [10.57, 6.44, 10.13], "O33": [2.72, 7.92, 7.86], "O34": [10.15, 0.17, 10.63], "O35": [3.76, 1.35, 0.21], "O36": [8.92, 3.07, 5.81], "O37": [5.31, 3.92, 5.64], "O38": [3.78, 5.61, 7.1], "O39": [8.96, 4.37, 2.26], "O40": [5.44, 11.28, 0.52], "O41": [9.53, -0.34, 1.28], "O42": [0.64, 4.11, 9.96], "O43": [2.88, 8.02, 0.55], "O44": [6.59, 4.36, 3.34], "O45": [10.07, 8.13, 8.19], "O46": [5.7, 10.63, 5.77], "O47": [10.46, 4.79, 0.2], "O48": [4.04, 7.93, 10.1], "O49": [5.84, 2.22, 9.77], "O50": [2.49, 10.02, 9.41], "O51": [0.55, 3.34, 7.46], "O52": [8.44, 6.0, 4.28], "O53": [2.68, 3.6, 5.96], "O54": [6.37, 9.0, 1.28], "O55": [4.45, 3.1, 7.88], "O56": [3.46, 1.0, 4.77], "O57": [0.42, 8.62, 10.13], "O58": [10.0, 2.28, 0.91], "O59": [5.52, 7.82, 3.32], "O60": [1.1, 1.72, 0.12], "O61": [11.25, 7.17, 1.14], "O62": [8.12, 10.59, 4.76], "O63": [6.15, 10.86, 3.13], "O64": [8.51, 7.96, 6.07], "O65": [1.36, 9.08, 2.39], "O66": [5.13, 0.51, 7.88], "O67": [4.7, 9.65, 8.07], "O68": [0.16, 11.23, 9.79], "O69": [-0.16, 0.5, 3.05], "O70": [0.94, 11.39, 4.85], "O71": [10.65, 9.41, 2.6], "O72": [1.41, 6.48, 6.14], "Si73": [6.69, 2.12, 11.11], "Si74": [2.58, 0.16, 5.86], "Si75": [11.22, 7.31, 8.96], "Si76": [-0.22, 8.99, 2.05], "Si77": [2.59, 9.38, 1.37], "Si78": [11.45, 6.03, 0.0], "Si79": [4.05, 4.07, 6.67], "Si80": [5.48, 10.26, 1.8], "Si81": [9.93, 8.48, 6.62], "Si82": [5.12, 0.99, 1.01], "Si83": [1.14, 10.05, 10.3], "Si84": [6.65, 11.24, 4.6], "Si85": [9.39, 3.79, 0.82], "Si86": [8.01, 1.81, 6.27], "Si87": [10.57, 10.74, 1.59], "Si88": [7.88, 6.53, 5.71], "Si89": [9.61, 0.86, 0.18], "Si90": [4.62, 10.83, 6.95], "Si91": [1.51, 4.69, 11.2], "Si92": [9.32, 11.23, 5.64], "Si93": [5.01, 7.03, 4.63], "Si94": [6.11, 7.49, 1.82], "Si95": [2.91, 6.91, 6.63], "Si96": [7.85, 5.31, 2.94], "Si97": [2.47, 2.16, 0.8], "Si98": [-0.25, 3.35, 8.85], "Si99": [0.13, 0.71, 4.62], "Si100": [1.46, 2.62, 6.36], "Si101": [9.59, 4.33, 6.61], "Si102": [5.17, 4.27, 4.07], "Si103": [5.61, 2.02, 8.21], "Si104": [-0.3, 0.79, 10.53], "Si105": [3.52, 8.88, 8.88], "Si106": [3.45, 6.96, 11.27], "Si107": [-0.07, 6.61, 6.78], "Cd108": [3.64, 1.73, 3.36]}}, "gap_in_hse06_ev": 7.48, "gap_in_r2scan_ev": 6.37, "levels": [{"charges": "0/−1", "above_valence_edge_in_hse06_ev": 3.73, "below_conduction_edge_in_hse06_ev": 3.76, "above_valence_edge_in_r2scan_ev": 2.64, "notes_on_hse06": ["Here the spin changes on the atoms beside the Cd, and hardly on the Cd itself."]}, {"charges": "−1/−2", "above_valence_edge_in_hse06_ev": 4.11, "below_conduction_edge_in_hse06_ev": 3.37, "above_valence_edge_in_r2scan_ev": 3.34, "notes_on_hse06": ["Here the spin changes on the atoms beside the Cd, and hardly on the Cd itself."]}], "vertical_levels": [{"from_charge": "0", "to_charge": "−1", "above_valence_edge_in_hse06_ev": 8.16, "below_conduction_edge_in_hse06_ev": -0.67, "notes_on_hse06": ["Here it lies within the conduction band."]}, {"from_charge": "−1", "to_charge": "0", "above_valence_edge_in_hse06_ev": 1.15, "below_conduction_edge_in_hse06_ev": 6.34}, {"from_charge": "−1", "to_charge": "−2", "above_valence_edge_in_hse06_ev": 6.54, "below_conduction_edge_in_hse06_ev": 0.95}, {"from_charge": "−2", "to_charge": "−1", "above_valence_edge_in_hse06_ev": 2.26, "below_conduction_edge_in_hse06_ev": 5.22}], "states_in_hse06": [{"charge": "0", "unpaired_electrons": 0, "carriers": "on or beside the defect", "lowest_of_the_charges_tried_at_fermi_levels": "below 3.73 eV", "formation_energy_in_r2scan_ev": 8.8, "bonds_of_the_added_Cd": "O at 1.99, O at 2.01, O at 2.43, O at 2.55 Å", "new_bonds_between_anions": ["O7–O11 at 1.45 Å"], "other_minima": [{"uncorrected_energy_over_this_in_hse06_ev": 1.28, "unpaired_electrons": 2}], "unpaired_electrons_tried_in_either_method": [0, 2], "starts": {"HSE06": 3, "r²SCAN": 17}, "largest_force_ev_per_angstrom": 0.04, "relaxed_positions_of_atoms_that_moved_over_0.15_angstrom": {"O2": [3.68, 7.52, 5.31], "O3": [6.2, 6.61, 5.46], "O5": [3.82, 10.09, 2.06], "O6": [6.52, 2.41, 0.74], "O7": [5.32, 1.83, 2.96], "O10": [11.25, 1.54, 8.79], "O11": [4.6, 3.1, 2.9], "O12": [0.66, 1.94, 5.09], "O13": [9.9, 10.02, 6.67], "O16": [8.32, 5.37, 6.7], "O17": [2.01, 1.1, 7.15], "O18": [3.12, 10.65, 6.64], "O19": [3.05, 3.86, 0.01], "O21": [8.43, 3.8, -0.26], "O23": [8.47, 1.18, -0.57], "O24": [7.37, 6.66, 1.94], "O26": [2.72, 5.88, 10.41], "O27": [1.29, 5.82, 0.48], "O28": [10.98, 7.7, 5.91], "O29": [10.6, -0.05, 4.94], "O30": [1.82, 2.53, 1.95], "O31": [4.41, 5.49, 3.83], "O32": [10.58, 6.28, 10.2], "O33": [2.94, 7.84, 7.81], "O34": [10.56, 0.44, 11.04], "O35": [4.0, 1.53, 0.69], "O37": [5.22, 3.7, 5.45], "O38": [3.71, 5.48, 6.9], "O39": [9.09, 4.65, 2.2], "O40": [5.66, 11.67, 1.02], "O44": [6.82, 4.45, 3.4], "O45": [9.92, 7.99, 8.31], "O46": [5.72, 10.7, 6.03], "O47": [10.86, 4.58, 0.33], "O48": [4.09, 8.08, 10.14], "O49": [6.07, 2.38, 9.76], "O50": [2.33, 9.91, 9.31], "O52": [8.51, 6.23, 4.24], "O53": [2.64, 3.37, 5.92], "O54": [6.24, 9.12, 1.33], "O56": [3.54, 0.65, 5.0], "O58": [9.94, 2.3, 1.26], "O59": [5.34, 7.77, 3.22], "O60": [1.75, 1.7, -0.53], "O61": [11.39, 7.04, 1.18], "O62": [8.03, 10.5, 4.88], "O63": [5.91, 10.77, 3.42], "O64": [8.33, 7.95, 6.23], "O66": [5.14, 0.59, 8.08], "O67": [4.78, 9.74, 8.31], "O68": [-0.04, 11.12, 9.72], "O69": [-0.03, 0.25, 3.18], "O70": [0.91, 11.14, 5.13], "Si73": [6.98, 2.25, 11.05], "Si74": [2.59, -0.03, 6.07], "Si78": [11.64, 5.93, 0.03], "Si79": [4.03, 3.94, 6.55], "Si80": [5.41, 10.38, 1.96], "Si81": [9.78, 8.42, 6.76], "Si82": [5.44, 1.42, 1.34], "Si83": [1.01, 10.0, 10.23], "Si84": [6.58, 11.22, 4.78], "Si85": [9.57, 3.84, 0.9], "Si89": [9.79, 0.96, 0.35], "Si90": [4.63, 10.89, 7.19], "Si91": [1.64, 4.79, 10.95], "Si92": [9.24, 11.14, 5.74], "Si93": [4.91, 6.89, 4.49], "Si96": [7.95, 5.51, 2.92], "Si97": [2.63, 2.42, 0.6], "Si99": [0.13, 0.41, 4.78], "Si100": [1.43, 2.43, 6.45], "Si102": [5.34, 4.18, 3.92], "Si104": [-0.14, 0.84, 10.48], "Cd108": [2.69, 1.75, 3.55]}}, {"charge": "−1", "unpaired_electrons": 1, "carriers": "on or beside the defect", "lowest_of_the_charges_tried_at_fermi_levels": "above 3.73 eV and below 4.11 eV", "formation_energy_in_r2scan_ev": 11.44, "correction_included_in_hse06_ev": 0.26, "bonds_of_the_added_Cd": "O at 2.05, O at 2.06, O at 2.28, O at 2.55 Å", "atoms_with_most_spin": [{"atom": "O11", "spin": 0.79, "from_the_added_atom_angstrom": 2.3, "bonds": "Si at 1.66, Cd at 2.28 Å"}, {"atom": "O7", "spin": 0.19, "from_the_added_atom_angstrom": 2.7, "bonds": "Si at 1.62, Si at 1.79 Å"}], "other_minima": [{"uncorrected_energy_over_this_in_hse06_ev": 0.57, "unpaired_electrons": 1}], "unpaired_electrons_tried_in_either_method": [1], "starts": {"HSE06": 4, "r²SCAN": 10}, "largest_force_ev_per_angstrom": 0.034, "relaxed_positions_of_atoms_that_moved_over_0.15_angstrom": {"O4": [5.23, 6.91, 0.7], "O5": [3.76, 10.16, 2.11], "O6": [6.47, 2.47, 0.72], "O7": [5.42, 2.37, 3.09], "O11": [3.87, 3.82, 2.66], "O12": [0.68, 1.95, 5.05], "O13": [9.95, 10.02, 6.67], "O17": [2.08, 1.1, 7.07], "O18": [3.21, 10.68, 6.53], "O19": [2.98, 3.78, 0.02], "O21": [8.4, 3.82, -0.3], "O23": [8.43, 1.21, -0.58], "O24": [7.48, 6.87, 1.92], "O26": [2.77, 5.85, 10.53], "O27": [1.26, 5.81, 0.48], "O29": [10.68, -0.07, 4.94], "O30": [1.59, 2.39, 1.9], "O32": [10.56, 6.24, 10.16], "O33": [2.94, 7.81, 7.86], "O34": [10.54, 0.49, 11.04], "O35": [3.97, 1.57, 0.97], "O37": [5.17, 3.62, 5.27], "O38": [3.75, 5.49, 6.86], "O39": [9.01, 4.7, 2.15], "O40": [5.66, 11.89, 1.4], "O42": [0.66, 4.22, 9.81], "O43": [2.94, 8.08, 0.69], "O44": [6.59, 4.64, 3.12], "O45": [9.95, 7.98, 8.28], "O46": [5.89, 10.74, 6.23], "O47": [10.82, 4.58, 0.34], "O48": [4.01, 8.14, 10.21], "O49": [6.03, 2.44, 9.73], "O50": [2.24, 9.92, 9.26], "O53": [2.62, 3.41, 5.88], "O54": [6.19, 9.28, 1.42], "O55": [4.56, 3.18, 7.73], "O56": [3.58, 0.72, 4.88], "O57": [0.29, 8.52, 10.22], "O58": [9.87, 2.32, 1.26], "O60": [1.83, 1.55, -0.54], "O61": [11.36, 7.06, 1.13], "O63": [5.78, 10.66, 3.65], "O66": [5.08, 0.63, 8.12], "O67": [4.71, 9.78, 8.37], "O68": [-0.14, 11.08, 9.75], "O69": [-0.07, 0.25, 3.14], "O70": [0.99, 11.16, 5.04], "O71": [10.57, 9.27, 2.55], "Si73": [6.92, 2.28, 11.04], "Si74": [2.67, 0.01, 5.96], "Si75": [11.15, 7.18, 9.01], "Si78": [11.62, 5.91, 0.01], "Si79": [4.07, 3.96, 6.41], "Si80": [5.35, 10.49, 2.12], "Si81": [9.84, 8.42, 6.73], "Si82": [5.43, 1.66, 1.63], "Si83": [0.96, 9.99, 10.24], "Si84": [6.61, 11.2, 4.87], "Si85": [9.51, 3.86, 0.89], "Si89": [9.74, 0.99, 0.34], "Si90": [4.65, 10.92, 7.24], "Si91": [1.65, 4.77, 10.97], "Si94": [6.09, 7.7, 1.82], "Si96": [7.85, 5.58, 2.84], "Si97": [2.56, 2.35, 0.67], "Si99": [0.18, 0.42, 4.73], "Si100": [1.46, 2.43, 6.41], "Si102": [5.17, 4.05, 3.66], "Si104": [-0.13, 0.83, 10.51], "Cd108": [2.75, 2.05, 3.56]}}, {"charge": "−2", "unpaired_electrons": 0, "lowest_of_the_charges_tried_at_fermi_levels": "above 4.11 eV", "formation_energy_in_r2scan_ev": 14.78, "correction_included_in_hse06_ev": 1.31, "bonds_of_the_added_Cd": "O at 2.05, O at 2.07, O at 2.14, O at 2.24 Å", "other_minima": [{"uncorrected_energy_over_this_in_hse06_ev": 0.69, "unpaired_electrons": 0}], "unpaired_electrons_tried_in_either_method": [0], "starts": {"HSE06": 2, "r²SCAN": 9}, "largest_force_ev_per_angstrom": 0.03, "relaxed_positions_of_atoms_that_moved_over_0.15_angstrom": {"O5": [3.83, 10.0, 2.13], "O6": [6.65, 2.09, 0.77], "O7": [5.17, 0.55, 2.5], "O10": [11.21, 1.55, 8.79], "O11": [4.53, 3.25, 2.74], "O12": [0.63, 2.06, 5.07], "O13": [9.96, 10.04, 6.72], "O17": [1.91, 1.12, 7.15], "O18": [3.08, 10.66, 6.68], "O19": [2.86, 3.86, 0.3], "O21": [8.3, 3.81, -0.21], "O23": [8.62, 1.25, -0.74], "O24": [7.41, 6.79, 1.91], "O26": [2.7, 5.8, 10.55], "O28": [11.02, 7.72, 5.93], "O29": [10.78, -0.11, 4.99], "O30": [2.06, 1.82, 1.92], "O33": [2.86, 7.81, 7.89], "O34": [10.67, 0.48, 11.08], "O35": [4.17, 1.6, 0.2], "O37": [5.17, 3.74, 5.36], "O38": [3.75, 5.49, 6.95], "O39": [8.98, 4.66, 2.24], "O40": [5.6, 11.29, 0.32], "O44": [6.65, 4.67, 3.39], "O45": [9.94, 8.01, 8.32], "O46": [5.7, 10.65, 5.92], "O47": [10.7, 4.67, 0.33], "O49": [6.05, 2.33, 9.75], "O52": [8.48, 6.27, 4.25], "O53": [2.61, 3.44, 5.99], "O54": [6.16, 9.17, 1.32], "O56": [3.81, 0.85, 5.34], "O58": [9.91, 2.35, 1.23], "O60": [1.8, 1.79, -0.67], "O62": [8.12, 10.51, 4.94], "O63": [6.2, 10.62, 3.29], "O64": [8.38, 7.97, 6.24], "O66": [5.21, 0.51, 8.06], "O67": [4.78, 9.66, 8.23], "O68": [0.0, 11.13, 9.73], "O69": [-0.11, 0.35, 3.14], "O70": [1.13, 11.31, 4.91], "Si73": [6.97, 2.18, 11.03], "Si74": [2.67, 0.09, 6.11], "Si79": [4.05, 3.95, 6.51], "Si80": [5.37, 10.6, 1.86], "Si81": [9.82, 8.44, 6.77], "Si82": [5.44, 1.04, 0.99], "Si85": [9.45, 3.88, 0.93], "Si89": [9.84, 1.01, 0.3], "Si90": [4.64, 10.84, 7.12], "Si94": [6.04, 7.67, 1.82], "Si96": [7.86, 5.6, 2.91], "Si97": [2.73, 2.25, 0.57], "Si99": [0.22, 0.52, 4.71], "Si100": [1.4, 2.49, 6.45], "Si102": [5.13, 4.23, 3.77], "Si104": [-0.09, 0.87, 10.47], "Cd108": [3.43, 1.57, 3.47]}}], "notes_on_the_results": {"warnings": ["HSE06 often shares a hole between two O in silica, as at five of our six sites of Al there, where spin resonance finds it on one."]}}